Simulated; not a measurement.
{"material": "amorphous Sn₅₉Al₂₂W₁₉ oxide", "nominal_atomic_percent": {"Al": 7.14, "O": 67.53, "Sn": 19.16, "W": 6.17}, "how_its_cells_were_made": "The learned potential PET-MAD-S 1.6 cooled 6 melts of about 99 atoms (starting temperature 3100 to 3800 K) at 69 to 83 K/ps, with its pressure corrected to DFT's, to 45% of their starting temperature, and then to 300 K in a few ps. VASP, in r²SCAN+rVV10 without spin, then relaxed each glass's atoms and volume at 0 K. Springs kept the hot anions from pairing. So fast a quench leaves more disorder than a real glass has, and the composition may really crystallise or unmix.", "cells": 6, "density": {"method": "The volume that VASP's r²SCAN+rVV10 gave after the learned potential's quench.", "known_error": "It was 4% from the measured density (root mean square) in 45 oxide glasses and dense films.", "g_per_cm3": 6.03}, "thermal_conductivity": {"method": "Calculated by the harmonic theory of Allen and Feldman, in r²SCAN+rVV10 without spin, by our plane-wave PAW DFT code. That relaxed each cell's atoms again at its volume, to 0.003 eV/Å, and found its force constants by perturbation theory, at 500 eV and Γ. They were interpolated to 4×4×4 wavevectors, with the long-ranged forces of the Born charges. A mode's diffusivity sums its couplings to the others by the heat flux, and we gave that sum's delta function a Gaussian's standard deviation of 1.2 meV, which is four spacings of the lower half of the modes. The modes have Bose–Einstein statistics, and the structure is frozen at every temperature. Anharmonicity, the long free paths of sound waves, any electrons' heat and a film's interfaces are left out.", "known_error": "It usually reads low, and it failed its check on films. For about 55 bulk oxide glasses at room temperature, it gave a median 0.8 of the measured value, and 0.65 to 1.1 for eight in ten. About a quarter of those were measured as diffusivities, which we multiplied by our own heat capacities. For 19 oxide and nitride films the median was 0.8 too, but that range was 0.5 to 1.6, and it predicted the changes between one laboratory's films no better than assuming none. In–Zn and In–Ga–Zn oxides read 0.45 to 0.75, and no oxide of Hf or Zr could be checked. Other temperatures are nearly unchecked, and the cold values can be much lower still, as Si₃N₄'s was at 100 K.", "numerical_tests": "In tests on three to fourteen oxide cells each, other k-points, a higher cutoff or HSE06 moved the value at 300 K by under 2%. Twice the atoms moved Al₂O₃'s by 2%, and SiO₂'s by −1 ± 8%. VASP's force constants, with our own sum, agreed within 3% in two cells.", "cautions": ["Some of these results are doubtful; see the notes after them."], "at_300_k_w_per_m_k": 0.711, "its_standard_error_over_the_cells": 0.02, "by_cell_at_300_k_w_per_m_k": {"1": 0.744, "2": 0.654, "3": 0.785, "4": 0.665, "5": 0.707, "6": 0.711}, "thermal_diffusivity_at_300_k_mm2_per_s": 0.307, "by_temperature_w_per_m_k": {"100 K": 0.377, "150 K": 0.506, "200 K": 0.597, "250 K": 0.663, "300 K": 0.711, "400 K": 0.773, "500 K": 0.809, "600 K": 0.831}, "notes_on_the_results": {"cautions": ["In cell 3, some interpolated modes away from Γ are imaginary, and are left out."]}}, "minimum_thermal_conductivity": {"method": "Cahill and Pohl's formula, for comparison, with the speeds of sound from Voigt's averages of VASP's r²SCAN+rVV10 elastic constants. For those a learned potential proposed how the ions follow a strain.", "known_error": "For about 75 oxides and nitrides, the value at 300 K was a median 1.0 times the measured one, and 0.7 to 1.6 for eight in ten. Such cells' Young's moduli average about a fifth under the measured ones, so the speeds are probably a tenth low.", "longitudinal_and_transverse_speeds_km_per_s": [4.87, 2.61], "at_300_k_w_per_m_k": 0.92, "at_high_temperature_w_per_m_k": 1.0}, "thermodynamics": {"method": "Our harmonic sums over the same r²SCAN+rVV10 modes of our DFT code, at constant volume.", "known_error": "They weren't checked against measurements. They leave out anharmonicity, expansion, the glass transition and the configurational entropy.", "heat_capacity_j_per_g_k": {"100 K": 0.155, "150 K": 0.235, "200 K": 0.298, "250 K": 0.347, "300 K": 0.384, "400 K": 0.434, "500 K": 0.464, "600 K": 0.482}, "vibrational_entropy_at_300_k_j_per_k_and_mole_of_atoms": 18.7, "zero_point_energy_mev_per_atom": 74.8}, "vibrations": {"method": "Our sums over the same harmonic r²SCAN+rVV10 modes and Allen–Feldman diffusivities of our DFT code, with the cells pooled. A participation ratio is 1 where all atoms share a mode's energy equally.", "known_error": "They weren't checked against measurements. In four cells of various glasses, VASP's wavenumbers agreed within about 5 cm⁻¹ (root mean square). So small a cell describes the lowest band poorly, and overstates a localised mode's participation ratio.", "columns": ["per cent of the modes", "their mean diffusivity in mm²/s", "per cent of the conductivity at 300 K", "their mean participation ratio at Γ", "per cent of the infrared intensity at Γ, by the Born charges of every cell"], "by_wavenumber_per_cm": {"0 to 100": [8.5, 0.582, 22.0, 0.23, 0.8], "100 to 200": [17.3, 0.382, 28.5, 0.33, 4.4], "200 to 300": [16.3, 0.293, 19.1, 0.39, 10.7], "300 to 400": [13.2, 0.23, 10.9, 0.34, 11.7], "400 to 500": [12.0, 0.194, 7.3, 0.27, 13.7], "500 to 600": [9.6, 0.202, 5.1, 0.22, 15.8], "600 to 700": [7.9, 0.189, 3.2, 0.17, 14.9], "700 to 800": [7.2, 0.193, 2.4, 0.15, 13.0], "800 to 900": [4.8, 0.205, 1.3, 0.11, 10.3], "900 to 1000": [2.6, 0.098, 0.3, 0.07, 3.8], "1000 to 1100": [0.8, 0.021, 0.0, 0.03, 0.8]}}, "dielectric_response": {"method": "Perturbation theory in r²SCAN+rVV10 by our DFT code, on a shifted 2×2×2 mesh, with the ions' part from the harmonic modes at Γ. One soft mode can dominate that part in a cell, so these are medians over every cell.", "known_error": "These weren't themselves checked against measurements. In 356 oxide cells both constants were a median 2% above those of a method in VASP, whose static constant erred by about 25% against measured oxides. That one was 1.6 to 1.8 times too high for five of nine films with much La or Zr, and only 0.4 to 0.6 of the four highest measured constants, those of Nb₂O₅, SrTa₂O₆, LaLuO₃ and a bismuth borate.", "electronic_dielectric_constant": 3.94, "static_dielectric_constant": 13.4, "mean_born_charges_e": {"Al": 3.01, "O": -2.02, "Sn": 4.21, "W": 5.42}}, "run_times": ["r²SCAN+rVV10 relaxation, perturbation theory with a field and Allen–Feldman sums in our DFT code, 6 runs (96 to 101 atoms): 406 to 548 s each on 16 vCPUs (AMD EPYC)."]}